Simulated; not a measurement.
{"title": "Zn(CH₃)₂(g) → ZnCH₃* + CH₃*, at two atoms of one trimer (bare As and bare As) on GaAs(111)B-2×2", "sort": "dissociative adsorption", "process": "epitaxy on GaAs from the vapour, or its doping, pretreatment or contamination", "equation": "Zn(CH₃)₂(g) → ZnCH₃* + CH₃*", "surface": "GaAs(111)B-2×2: one As trimer and one rest atom in each 2×2 unit. It is clean. The site is two atoms of one trimer (As and As), which are bare. In the equation, * marks a group on the surface.", "molecules": ["dimethylzinc"], "series": [{"series": "dissociative adsorption, as the face changes (reaction: Zn(CH₃)₂(g) → ZnCH₃* + CH₃*; crystal: GaAs; cover of the other sites: none)", "what_changes": "the face", "here": "(111)B-2×2, at two atoms of one trimer (bare As and bare As)"}, {"series": "dissociative adsorption, as the reaction changes (crystal: GaAs; face: (111)B-2×2; cover of the other sites: none; at two atoms of one trimer (bare As and bare As))", "what_changes": "the reaction", "here": "Zn(CH₃)₂(g) → ZnCH₃* + CH₃*"}, {"series": "dissociative adsorption, as the crystal changes (reaction: Zn(CH₃)₂(g) → ZnCH₃* + CH₃*; face: (111)B-2×2; cover of the other sites: none; at two atoms of one trimer (bare As and bare As))", "what_changes": "the crystal", "here": "GaAs"}], "method": {"slab": "The slab has 6 atomic layers, and was built at the bulk's r²SCAN+rVV10 lattice constants. Its lowest two layers are held, as is the underside's ending of H on three dangling bonds in four and AsH₃ on the fourth. The top's reconstruction and cover were chosen, and weren't tested against others. For this record DFT relaxed all but the 45 held atoms of the slab's 102 (Ga₃₆As₄₈H₁₈), in a periodic cell of 13.83 by 13.83 Å at 60° (1.66 nm²) that is 30 Å high.", "dft": "Plane-wave PAW DFT in our DFT code, with a cutoff of 510 eV (around which the plane waves fade out), a 2×2 mesh of k-points shifted from Γ by 0.5 and 0.5 of a step, Gaussian smearing of 0.02 eV and a dipole correction. Each gas is one molecule in a box, at the same cutoff. Structures were converged on r²SCAN+rVV10's own forces, to 0.03 eV/Å unless a doubt says otherwise, by our optimiser, in which a learned potential only chooses the next point. Each energy is then a single point with a search for lower electronic states, magnetic ones included. The values in HSE06-D3(BJ), rev-vdW-DF2 and RPBE are such single points on r²SCAN+rVV10's structures, and not those methods' own minima or saddles. RPBE has no dispersion term, so can put a state that dispersion binds, as it does a large adsorbed molecule, far too high.", "search": "Paths were searched with the potential PET-MAD (PET-MAD-S 1.6, learned from r²SCAN without spin), with D3(BJ) added. From 2 choices of reacting atoms it relaxed 336 poses with the bonds half made, tried to climb from 54 of them to saddles, and drove the bonds from 78 other starts, and found 3 paths, repeats included. 3 of the lowest paths were then tried in DFT. The record gives one that runs downhill from the gas if there is one, and otherwise the lowest, preferring those without side reactions. Each saddle has a negative curvature in DFT, and was followed down on both sides. A lower path, or another reaction altogether, may exist. Any barrier between the gas and the path's start wasn't searched for in DFT. For the product, DFT also began from a like step's form, with this step's elements put in and relaxed on a learned potential.", "zero_point_terms": "They are harmonic, from the vibrations of 14 atoms at and around the reacting bonds, with all the others held. Each is for r²SCAN+rVV10's own states, and needn't suit a method whose value is between others.", "warnings": "The optimiser's points go through the program's interface for dynamics, which can warn of a trajectory's energy whenever the search jumps to an unrelated structure. A real change of electronic state at a given structure shows against its single point, and is then listed as a doubt."}, "known_errors": ["This sort of step missed our check against measurements. Against 3 measured activation energies of hydrides' and HCl's sticking on Si(001) and Ge(001), with zero-point terms added and the lowest of our mechanisms for each, r²SCAN+rVV10 was off by 0.33 eV on average (98% of their mean size), and too low in each. On the same structures the error was 0.26 eV (77%) in HSE06-D3(BJ), 0.21 eV (62%) in rev-vdW-DF2, 0.19 eV (57%) in RPBE. An apparent activation energy of sticking is only a rough measure of the saddle's energy from the gas.", "In 94 random steps of this kind, a second search with two to four times the tries found a path more than 0.1 eV lower, or one with no barrier, in 6, where barriers averaged 1.0 eV. Six slower ones hadn't ended, and neither search can find a mechanism that wasn't among its routes.", "On our structures, mostly of non-metals, VASP's single points repeated 133 of r²SCAN+rVV10's barriers to 0.008 eV on average (1% of their mean size), and 159 reaction energies to 0.012 eV (1%). A finer k-mesh moved such values by under 0.01 eV on average (under 1%), and by 0.17 eV at most.", "Energies are electronic ones, extrapolated to no smearing, with no zero-point, thermal or entropy terms and no spin–orbit coupling. They hold for this slab and coverage, and the slab's size wasn't varied for this case."], "reacting_bonds": {"site_and_mechanism": "ZnCH₃ goes to a surface As atom and CH₃ to the other", "bonds_to_form": ["Zn103–As98", "C104–As97"], "bonds_to_break": ["Zn103–C104"], "bonds_free_to_break_or_stay": ["As97–As98"]}, "outcome": "One saddle was found on the path.", "values": [{"quantity": "barrier", "definition": "The energy of the saddle less that of the path's start.", "eV": {"r²SCAN+rVV10": 0.84, "HSE06-D3(BJ)": 0.83, "rev-vdW-DF2": 0.92, "RPBE": 1.12}, "agreement": "The slab's 3 methods with dispersion span 0.09 eV, or 11% of r²SCAN+rVV10's value.", "zero_point_term_to_add_eV": {"r²SCAN+rVV10": -0.03}}, {"quantity": "saddle's energy from the gas", "definition": "The energy of the saddle less that of the reactants apart. It's negative where the saddle lies below the gas's level.", "eV": {"r²SCAN+rVV10": 0.47, "HSE06-D3(BJ)": 0.31, "rev-vdW-DF2": 0.67, "RPBE": 1.61}, "agreement": "The slab's 3 methods with dispersion agree on the sign, and span 0.36 eV, or 77% of r²SCAN+rVV10's value. RPBE, without dispersion, has the same sign as r²SCAN+rVV10.", "zero_point_term_to_add_eV": {"r²SCAN+rVV10": 0.02}}, {"quantity": "reverse barrier", "definition": "The energy of the saddle less that of the path's end.", "eV": {"r²SCAN+rVV10": 1.33, "HSE06-D3(BJ)": 1.43, "rev-vdW-DF2": 1.3, "RPBE": 1.48}, "agreement": "The slab's 3 methods with dispersion span 0.13 eV, or 10% of r²SCAN+rVV10's value.", "zero_point_term_to_add_eV": {"r²SCAN+rVV10": -0.06}}, {"quantity": "largest rise", "definition": "Each method's own largest rise from one state to a later one, between the reactants and the products, among the states that it calculated. In r²SCAN+rVV10 it's from the path's start to the saddle.", "eV": {"r²SCAN+rVV10": 0.84, "HSE06-D3(BJ)": 0.83, "rev-vdW-DF2": 0.92, "RPBE": 1.61}, "agreement": "The slab's 3 methods with dispersion span 0.09 eV, or 11% of r²SCAN+rVV10's value.", "zero_point_term_to_add_eV": {"r²SCAN+rVV10": -0.03}}, {"quantity": "adsorption energy", "definition": "The energy of the path's start less that of the reactants apart. It's negative where the gas binds, before it reacts. Only places near the reacting sites were searched.", "eV": {"r²SCAN+rVV10": -0.37, "HSE06-D3(BJ)": -0.52, "rev-vdW-DF2": -0.25, "RPBE": 0.5}, "agreement": "The slab's 3 methods with dispersion agree on the sign, and span 0.27 eV, or 73% of r²SCAN+rVV10's value. RPBE, without dispersion, has the opposite sign to r²SCAN+rVV10.", "zero_point_term_to_add_eV": {"r²SCAN+rVV10": 0.04}}, {"quantity": "reaction energy", "definition": "The energy of the path's end less that of the reactants apart. It's negative where the step releases energy. The product is the minimum in which this path ends, and may not be the lowest.", "eV": {"r²SCAN+rVV10": -0.86, "HSE06-D3(BJ)": -1.12, "rev-vdW-DF2": -0.64, "RPBE": 0.13}, "agreement": "The slab's 3 methods with dispersion agree on the sign, and span 0.48 eV, or 56% of r²SCAN+rVV10's value. RPBE, without dispersion, has the opposite sign to r²SCAN+rVV10.", "zero_point_term_to_add_eV": {"r²SCAN+rVV10": 0.07}}, {"quantity": "reaction energy to the lowest product found", "definition": "The same equation's energy, to the lowest product found, which DFT relaxed from a form that this or a like step had reached. This case's series take this value. Its route or site, before it relaxed: ZnCH₃ goes to a surface As atom and CH₃ to the other. In it As97 is bonded to As99, Zn103 and As4; As98 is bonded to C104, As6 and As99; Zn103 is bonded to C108, As97 and As5; C104 is bonded to H107, H105, H106 and As98.", "eV": {"r²SCAN+rVV10": -1.06, "HSE06-D3(BJ)": -1.32, "rev-vdW-DF2": -0.77, "RPBE": 0.02}, "agreement": "The slab's 3 methods with dispersion agree on the sign, and span 0.55 eV, or 52% of r²SCAN+rVV10's value."}], "rate_constants": {"about": "log₁₀ of rates in s⁻¹ over one saddle at one site, by harmonic transition-state theory. Each takes its method's energies, and r²SCAN+rVV10's quantum vibrations of the atoms that the zero-point terms cover, with those under 50 cm⁻¹ raised to that. The spread is that of the methods with dispersion. It isn't the whole error, since tunnelling, other paths, anharmonic motion and the other atoms' entropy are left out. None is given where a barrier is too low for the theory, or from a molecule that the method binds by under 3kT. They haven't been checked against measurements, and aren't rates of growth or etching.", "tables": [{"of": "From the gas over the saddle. It's for a free site and an ideal gas at 1 Torr, and holds while adsorbed molecules mostly desorb again. None is given where they would mostly fill the site.", "rates": [{"celsius": 400, "log10_per_second": {"r²SCAN+rVV10": -2.6, "HSE06-D3(BJ)": -1.3, "rev-vdW-DF2": -4.0, "RPBE": -11.1}, "spread_in_decades": 2.7}, {"celsius": 550, "log10_per_second": {"r²SCAN+rVV10": -1.8, "HSE06-D3(BJ)": -0.8, "rev-vdW-DF2": -3.0, "RPBE": -8.8}, "spread_in_decades": 2.2}, {"celsius": 700, "log10_per_second": {"r²SCAN+rVV10": -1.2, "HSE06-D3(BJ)": -0.3, "rev-vdW-DF2": -2.2, "RPBE": -7.1}, "spread_in_decades": 1.9}]}, {"of": "From the path's start over the saddle. The molecule can desorb instead, so this doesn't rank gases by how readily they react.", "rates": [{"celsius": 400, "log10_per_second": {"r²SCAN+rVV10": 6.3, "HSE06-D3(BJ)": 6.4, "rev-vdW-DF2": 5.7, "RPBE": null}, "spread_in_decades": 0.7}, {"celsius": 550, "log10_per_second": {"r²SCAN+rVV10": 7.4, "HSE06-D3(BJ)": 7.5, "rev-vdW-DF2": 6.9, "RPBE": null}, "spread_in_decades": 0.6}, {"celsius": 700, "log10_per_second": {"r²SCAN+rVV10": 8.2, "HSE06-D3(BJ)": 8.3, "rev-vdW-DF2": null, "RPBE": null}}]}, {"of": "Backwards from the path's end over the saddle.", "rates": [{"celsius": 400, "log10_per_second": {"r²SCAN+rVV10": 3.1, "HSE06-D3(BJ)": 2.4, "rev-vdW-DF2": 3.4, "RPBE": 2.0}, "spread_in_decades": 1.0}, {"celsius": 550, "log10_per_second": {"r²SCAN+rVV10": 4.9, "HSE06-D3(BJ)": 4.3, "rev-vdW-DF2": 5.1, "RPBE": 4.0}, "spread_in_decades": 0.8}, {"celsius": 700, "log10_per_second": {"r²SCAN+rVV10": 6.2, "HSE06-D3(BJ)": 5.6, "rev-vdW-DF2": 6.3, "RPBE": 5.4}, "spread_in_decades": 0.7}]}]}, "states": {"about": "All of these are r²SCAN+rVV10's, unless a key names another method. An atom's number is its place in the cell, and a bonded neighbour is any atom within about 1.3 times the sum of the covalent radii, which at a saddle can be a mere contact. Energies count from the surface before the step, with any arriving gas far away. An imaginary wavenumber is from DFT's curvature along a direction that the optimiser's model gave, so its size is a lower limit. Bader's charges are left out where their basins were doubtful, and on a slab with covalent bonds between like atoms, where their signs can mislead. Löwdin's are on another scale, and are too positive by the electrons that their orbitals miss, as their mean shows. A slab's gap and edges are those of the whole thin slab at its k-points, surface states and underside included, so they aren't the material's own. Those points omit Γ, so they can overstate even the slab's gap, and serve only to compare states. Where a molecule has no bound empty level, its LUMO is a state of its box. The dipole is the whole cell's, and is positive where its positive end is on top.", "in_order": [{"state": "the surface before the step", "is": "a minimum", "lengths_Å": {"As97–As98": 2.48}, "bonded_neighbours_Å": {"As97": "As4 2.45, As98 2.48, As99 2.49", "As98": "As6 2.45, As99 2.48, As97 2.48"}, "loewdin_charges_e": {"As97": 0.08, "As98": 0.08, "mean of all atoms": 0.03}, "gap_eV": {"r²SCAN+rVV10": 1.77, "HSE06-D3(BJ)": 2.16}, "band_edges_from_the_vacuum_eV": {"r²SCAN+rVV10": {"highest_filled": -5.3, "lowest_empty": -3.53}, "HSE06-D3(BJ)": {"highest_filled": -5.48, "lowest_empty": -3.32}}, "dipole_e_Å": -1.54}, {"state": "the arriving gas", "is": "a molecule of ZnC₂H₆", "lengths_Å": {"Zn103–C104": 1.91}, "bonded_neighbours_Å": {"Zn103": "C108 1.91, C104 1.91", "C104": "H107 1.09, H105 1.09, H106 1.09, Zn103 1.91"}, "loewdin_charges_e": {"Zn103": 1.16, "C104": -1.02, "mean of all atoms": 0.04}, "homo_lumo_gap_eV": {"r²SCAN+rVV10": 5.88, "HSE06-D3(BJ)": 6.15}}, {"state": "the path's start", "is": "a minimum", "energy_eV": -0.37, "lengths_Å": {"Zn103–As98": 3.5, "C104–As97": 3.41, "Zn103–C104": 1.92, "As97–As98": 2.5}, "bonded_neighbours_Å": {"As97": "As4 2.46, As99 2.48, As98 2.50", "As98": "As6 2.46, As99 2.48, As97 2.50", "Zn103": "C108 1.92, C104 1.92", "C104": "H106 1.09, H105 1.09, H107 1.09, Zn103 1.92"}, "loewdin_charges_e": {"As97": 0.07, "As98": 0.08, "Zn103": 1.18, "C104": -0.99, "mean of all atoms": 0.03}, "gap_eV": {"r²SCAN+rVV10": 1.76, "HSE06-D3(BJ)": 2.14}, "dipole_e_Å": -1.55}, {"state": "the saddle", "is": "a saddle", "energy_eV": 0.47, "lengths_Å": {"Zn103–As98": 3.23, "C104–As97": 2.29, "Zn103–C104": 2.26, "As97–As98": 2.53}, "angles_deg": {"C104–Zn103–As98": 100, "As97–As98–Zn103": 57, "Zn103–C104–As97": 76, "As98–As97–C104": 124}, "imaginary_wavenumber_per_cm": 157, "bonded_neighbours_Å": {"As97": "C104 2.29, As4 2.47, As98 2.53, As99 3.02, Zn103 2.80", "As98": "As99 2.44, As6 2.45, As97 2.53", "Zn103": "C108 1.95, C104 2.26, As2 2.46, As97 2.80", "C104": "H105 1.09, H106 1.09, H107 1.10, Zn103 2.26, As97 2.29"}, "loewdin_charges_e": {"As97": 0.12, "As98": 0.07, "Zn103": 1.26, "C104": -0.79, "mean of all atoms": 0.03}, "gap_eV": {"r²SCAN+rVV10": 1.13, "HSE06-D3(BJ)": 1.5}, "dipole_e_Å": -1.62, "other_bonds_since_the_reactants": "As2–Zn103 formed"}, {"state": "the path's end", "is": "a minimum", "energy_eV": -0.86, "lengths_Å": {"Zn103–As98": 2.44, "C104–As97": 1.97, "Zn103–C104": 4.31, "As97–As98": 3.44}, "bonded_neighbours_Å": {"As97": "C104 1.97, As4 2.43, As99 2.49, Zn103 2.70", "As98": "Zn103 2.44, As6 2.44, As99 2.48", "Zn103": "C108 1.94, As98 2.44, As97 2.70", "C104": "H106 1.09, H105 1.09, H107 1.09, As97 1.97"}, "loewdin_charges_e": {"As97": 0.16, "As98": -0.33, "Zn103": 1.15, "C104": -0.62, "mean of all atoms": 0.03}, "gap_eV": {"r²SCAN+rVV10": 1.73, "HSE06-D3(BJ)": 2.12}, "dipole_e_Å": -1.46, "other_bonds_since_the_reactants": "As97–Zn103 formed"}]}, "structures": {"about": "Positions in Å of the reacting groups and the atoms that hold them, with the vacuum along +z. The slab is periodic in its plane, so two bonded atoms may be printed a cell apart. The minima and saddles are r²SCAN+rVV10's.", "the path's start": "As2 11.52 0.00 16.79; As4 8.11 2.09 16.21; As6 11.43 4.01 16.22; As97 8.43 2.87 18.52; As98 10.60 4.12 18.52; As99 8.45 5.35 18.45; Zn103 10.91 0.96 19.98; C104 9.25 0.01 20.20; H105 8.59 0.53 20.91; H106 8.70 -0.10 19.26; H107 9.43 -0.99 20.59; C108 12.59 1.87 20.19; H109 12.50 2.69 20.90; H110 13.35 1.18 20.55; H111 12.94 2.30 19.24", "the saddle": "As2 11.48 0.04 16.52; As4 8.12 2.04 16.27; As6 11.44 4.02 16.22; As97 8.71 2.44 18.64; As98 10.63 4.08 18.53; As99 8.61 5.45 18.54; Zn103 11.05 0.90 18.79; C104 8.93 0.25 19.25; H105 8.81 0.31 20.33; H106 7.98 0.02 18.78; H107 9.58 -0.62 19.01; C108 12.12 1.22 20.38; H109 11.48 1.47 21.22; H110 12.70 0.32 20.64; H111 12.82 2.04 20.23", "the path's end": "As2 11.50 0.03 16.74; As4 8.05 2.01 16.15; As6 11.52 4.03 16.19; As97 8.36 2.53 18.50; As98 11.10 4.61 18.53; As99 8.65 5.00 18.60; Zn103 10.92 2.31 19.33; C104 6.62 2.07 19.29; H105 6.66 2.34 20.34; H106 5.80 2.58 18.80; H107 6.50 0.99 19.20; C108 11.45 0.83 20.47; H109 11.20 1.05 21.51; H110 10.94 -0.08 20.16; H111 12.53 0.65 20.40"}, "run_times": ["relaxations with the learned potential PET-MAD and D3(BJ) (102 atoms): 36 s on 8 vCPUs (Intel Xeon).", "search for the step's paths with the learned potential PET-MAD and D3(BJ), 2 runs (111 atoms): 5,333 to 14,836 s each on 16 vCPUs (AMD EPYC).", "r²SCAN+rVV10 relaxation in our DFT code, with the learned potential PET-MAD choosing the steps, 5 runs (102 to 111 atoms): 98 to 712 s each on 16 vCPUs (AMD EPYC, Intel Xeon, Intel Xeon 6975P-C).", "r²SCAN+rVV10 single point in our DFT code, with a search for lower electronic states, 8 runs (102 to 111 atoms): 288 to 610 s each on 16 vCPUs (AMD EPYC, AMD EPYC 9755, Intel Xeon).", "r²SCAN+rVV10 relaxation of a molecule in our DFT code, with the learned potential PET-MAD choosing the steps (9 atoms): 16 s on 8 vCPUs (AMD EPYC).", "r²SCAN+rVV10 single point of a molecule in our DFT code, with a search for lower electronic states (9 atoms): 17 s on 8 vCPUs (AMD EPYC).", "r²SCAN+rVV10 search for saddles and their ends in our DFT code, with the learned potential PET-MAD choosing the steps, 2 runs (111 atoms): 2,519 to 7,125 s each on 16 vCPUs (AMD EPYC, Intel Xeon).", "search for the lowest product with the learned potential PET-MAD and D3(BJ) (111 atoms): 429 s on 16 vCPUs (AMD EPYC).", "rev-vdW-DF2 single point in our DFT code, with a search for lower electronic states, 4 runs (102 to 111 atoms): 260 to 577 s each on 16 vCPUs (AMD EPYC 9755, Intel Xeon).", "RPBE single point in our DFT code, with a search for lower electronic states, 4 runs (102 to 111 atoms): 148 to 697 s each on 16 vCPUs (AMD EPYC, AMD EPYC 9755, Intel Xeon).", "HSE06-D3(BJ) single point in our DFT code, with a search for lower electronic states (111 atoms): 39 s on one H100.", "ωB97M-V single point in our DFT code, with a search for lower electronic states (111 atoms): 115 s on one H100.", "rev-vdW-DF2 single point of a molecule in our DFT code, with a search for lower electronic states (9 atoms): 94 s on 8 vCPUs (Intel Xeon).", "RPBE single point of a molecule in our DFT code, with a search for lower electronic states (9 atoms): 56 s on 8 vCPUs (Intel Xeon).", "HSE06-D3(BJ) single point of a molecule in our DFT code, with a search for lower electronic states (9 atoms): 121 s on 8 vCPUs (Intel Xeon).", "HSE06-D3(BJ) single point in our DFT code, with a search for lower electronic states, 3 runs (102 to 111 atoms): 1,239 to 1,326 s each on 32 vCPUs (AMD EPYC, Intel Xeon).", "r²SCAN+rVV10 force constants by finite differences in our DFT code, 6 runs (102 to 111 atoms): 2,413 to 5,081 s each on 16 vCPUs (AMD EPYC, AMD EPYC 9755, Intel Xeon).", "r²SCAN+rVV10 force constants by finite differences in our DFT code (9 atoms): 778 s on 8 vCPUs (Intel Xeon).", "ωB97M-V single point in our DFT code, with a search for lower electronic states (111 atoms): 8,938 s on 32 vCPUs (Intel Xeon).", "rev-vdW-DF2 single points on 3 structures in our DFT code, with a search for lower electronic states (111 atoms): 604 s on 16 vCPUs (AMD EPYC).", "RPBE single points on 3 structures in our DFT code, with a search for lower electronic states (111 atoms): 566 s on 16 vCPUs (AMD EPYC).", "HSE06-D3(BJ) single points on 3 structures in our DFT code, with a search for lower electronic states (111 atoms): 112 s on one H100."]}